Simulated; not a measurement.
{"formula": "ThN", "space_group": "Fm-3m", "property": "relaxed structure and ground state", "method": {"name": "PBEsol", "program": "VASP 6.6.1", "in_general": "The crystal is relaxed with density functional theory in VASP, a plane-wave PAW code, using PBEsol, a GGA functional, with spin. DFT starts from a learned potential's guess (PET-MAD or PET-OMat) where that lies near the starting structure, and from the starting structure too where the guess goes far. A few collinear magnetic orders are tried wherever a moment survives, and the relaxation keeps the starting symmetry unless such an order lowers it. All this is at 0 K, for perfectly ordered crystals, without zero-point energy, spin–orbit coupling, a Hubbard U or long-range dispersion forces. VASP gives the energies, forces and stresses, and our own optimiser moves the atoms and the cell, with the stress corrected for the finite cutoff."}, "notes": ["Thorium has no stable isotope, so this crystal is radioactive."], "values": {"volume_Å3_per_atom": 16.85, "density_g_per_cm3": 12.12, "formation_energy_eV_per_atom": -1.689, "band_gap_eV": 0.0, "magnetic_order": "none"}, "structure": {"cell": {"a": 5.128}, "sites": [["Th", "4a", 0, 0, 0], ["N", "4b", 0.5, 0.5, 0.5]], "relaxed_in": "PBEsol", "starting_structure": "a measured one from the Crystallography Open Database", "before_relaxation": {"space_group": "Fm-3m", "cell": {"a": 5.15}, "sites": [["Th", "4a", 0, 0, 0], ["N", "4b", 0.5, 0.5, 0.5]]}}, "measured": ["Measured at an unlisted temperature: a = 5.150 Å (Holleck and Smailos, Journal of Nuclear Materials 91, 237, 1980; COD 1538279). The relaxed volume is 1.3% smaller."], "notes_on_the_results": {"notes": ["Relaxed ThN: space group Fm-3m, 2 atoms in the primitive cell, 16.85 Å³ per atom, 12.12 g/cm³", "Neighbours: Th has 6 N at 2.56 Å and 12 Th at 3.63 Å [ThN₆ octahedron]. N has 6 Th at 2.56 Å.", "Formation energy: −1.689 eV per atom, from fcc Th (space group Fm-3m) and N₂ molecules.", "Magnetism: no moments. No lower state came from starting with parallel spins. The first, coarse run had moments, which died in the relaxation.", "Band gap (PBEsol): none, so it is a metal. The density of states at the Fermi level, averaged over about 0.1 eV, is 0.50 per eV per atom."]}, "run_times": {"this_calculation": ["VASP, PBEsol single point, 3 runs (2 atoms, light settings): from 7 s (11×11×11 k-mesh) to 14 s (11×11×11 k-mesh, spin-polarised) on 16 vCPUs (AMD EPYC), summing to 31 s.", "The learned potential PET-OMat, finite-difference Hessian to precondition DFT's relaxation, 3 runs (2 atoms): 7 to 8 s each on 4 vCPUs (Intel Xeon), summing to 23 s.", "VASP, PBEsol relaxation, 3 runs (2 atoms, 3 steps): from 28 s (15×15×15 k-mesh) to 47 s (11×11×11 k-mesh, spin-polarised) on 16 vCPUs (AMD EPYC), summing to 1.8 min.", "VASP, PBEsol single point with band energies (2 atoms, 11×11×11 k-mesh, bands at 132 k-points): 17 s on 16 vCPUs (AMD EPYC).", "Together these used 43 vCPU-minutes."]}}